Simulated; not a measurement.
{"formula": "MnSiPO", "space_group": "Pmc2_1", "property": "band gap", "method": {"name": "HSE06, without phonons or spin–orbit coupling", "program": "dft", "known_error": "In our tests on 44 magnetic insulators of 3d metals, HSE06 missed the measured gap, mostly an edge of absorption, by 0.7 eV on average, and was usually too wide."}, "notes": ["HSE06's band edges were sought on its k-mesh, at points where the ground state's bands lie at or near their edges, and where its own levels pointed to a narrower gap. So a place that symmetry doesn't fix is usually taken from those bands, and is only rough.", "HSE06 can hold up moments and open a false gap in a compound that is really a metal, as many with one d electron or a mixed valence are.", "Coordinates of k are in the reciprocal axes of the conventional cell.", "The remaining notes are on the crystal's structure and ground state.", "The crystal's relaxation began in space group Pmc2_1 with 8 atoms in the primitive cell, and didn't keep that symmetry.", "r²SCAN can choose the wrong magnetic order, or give one to a crystal that really has none."], "caution": "The crystal's structure or ground state is in some doubt; see the notes after the results.", "values": {"band_gap_eV": 0.46, "gap_type": "indirect", "valence_top_at": "near k = (0.5, 0.42, 0.11)", "conduction_bottom_at": "near k = (0, 0.5, 0.34)", "least_direct_gap_eV": 1.14, "least_direct_gap_at": "zone-boundary point k = (0.5, 0.5, 0)"}, "structure": {"cell": {"a": 7.166, "b": 7.997, "c": 4.576}, "sites": [["Mn", "4c", 0.1845, 0.0921, 0.9958], ["Si", "2a", 0, 0.3748, 0.4109], ["Si", "2b", 0.5, 0.378, 0.4162], ["P", "4c", 0.2513, 0.2144, 0.4984], ["O", "2a", 0, 0.4416, 0.073], ["O", "2b", 0.5, 0.4377, 0.0746]], "relaxed_in": "r²SCAN", "starting_structure": "a calculated one from the Open Quantum Materials Database"}, "ground_state": {"method": "r²SCAN", "program": "dft", "energy_above_hull_meV_per_atom": 342, "band_gap_eV": 0.26, "magnetic_order": "antiferromagnetic"}, "notes_on_the_results": {"notes": ["The remaining notes are on the crystal's structure and ground state.", "Against the structure on which the magnetic orders were first compared, the lowest one's relaxation strains the crystal by up to 2.9% and shifts atoms by up to 0.46 Å."]}, "run_times": {"this_property": ["HSE06 single point with band energies (16 atoms, 45 k-points, bands at 11 k-points, spin-polarised): 1.9 min on 16 vCPUs (AMD EPYC).", "PBEsol+U single point, 2 runs (16 atoms, 8 k-points, spin-polarised): 12 to 13 s each on 4 vCPUs (AMD EPYC).", "PBEsol+U search for the lowest filling of the orbitals (16 atoms, 8 k-points, spin-polarised, light settings): 24 s on 4 vCPUs (AMD EPYC).", "HSE06 single point with band energies (16 atoms, 45 k-points, bands at 11 k-points, spin-polarised): 8.0 min on 16 vCPUs (AMD EPYC).", "Together these used 2.7 vCPU-hours."]}}